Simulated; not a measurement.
{"material": "amorphous GaLuO₃ on 4H-SiC", "family": "amorphous insulators on GaN and silicon carbide", "design": {"channel": "4H-SiC", "host": "Ga", "guest": "Lu", "share": 0.5, "nitrogen": 0}, "what": "one periodic stack of amorphous GaLuO₃ and 4H-SiC(0001), with two interfaces", "formula": "Ga21Lu21C120H24O75Si120", "method": "Quenched from the melt with the learned potential PET-MAD, and partly relaxed in r²SCAN with the channel's inner planes held. The barriers use this stack's line-up, HSE06 edges for the channel, and dielectric-dependent PBE0 edges for the vibrating glass. The channel is two mirrored halves, whose backs are capped with hydrogen and face each other across a gap.", "check_against_measurements": {"summary": "Barriers for holes were compared with 18 photoemission values from three groups, mostly of simple oxides on GaN. A change of insulator within one group's values was 0.63 eV off, against 1.03 eV for predicting no change, but among the metal oxides alone it was hardly better than predicting no change. Barriers for electrons failed the same check (1.6 eV off, no better than no change), and oxynitrides, the interface's own dipole and the other properties are unchecked.", "properties": {"barrier for holes": {"bar": "missed, with an error in a change of 0.63 eV, where 0.5 was allowed and predicting no change gives 1.03", "least_change_taken_as_resolved": "0.65 eV"}}, "failed": {"barrier for electrons": "an error in a change of 1.63 eV, against a bar of 0.50 and 1.60 for predicting no change"}}, "known_limit": "Against 12 measured cases on GaN and SiC, ten of this method's conduction edges were within about 0.8 eV, as often high as low. MgO's was about 3 eV too low, and that of an oxide of Al and Ti 1.5 eV too high. So a change in the barrier for electrons between insulators was no better than predicting none.", "caveats": ["By our own rule, a cell is partly crystallised if its cations' strongest Bragg peak is over half a perfect crystal's. Glassy ones have 0.15 to 0.4 of it, and some lie between.", "The hybrid's gaps of these glasses can miss those of real films by about 2 eV either way. Silica's is 9.9 eV against a measured 8.9 (Afanas'ev and Stesmans, 2000), and MgO's barriers on GaN are 2.3 eV for holes and 0.1 for electrons, against a measured 1.2 and 2.8 (Supardan and colleagues, 2019)."], "quench_ps": 14.7, "partly_crystallised": false, "strongest_bragg_peak_of_the_cations": 0.307, "barriers_ev": {"electrons": -0.223, "holes": 2.31}, "r2scan_gap_at_one_k_point_ev": 2.817, "largest_force_left_ev_angstrom": 0.034, "structure_from_learned_potential": {"lattice_angstrom": [[9.228, 5.328, 0.0], [-9.228, 5.328, 0.0], [0.0, 0.0, 43.939]], "sites_fractional": [["Si", 0.9988, 0.5007, 0.6231], ["Si", 0.1648, 0.8339, 0.6251], ["Si", 0.9952, 0.9999, 0.6239], ["Si", 0.1628, 0.3336, 0.6226], ["Si", 0.3301, 0.6673, 0.6246], ["Si", 0.3291, 0.1682, 0.6236], ["Si", 0.4958, 0.5006, 0.6241], ["Si", 0.6648, 0.8319, 0.6232], ["Si", 0.504, 0.9986, 0.6236], ["Si", 0.6607, 0.3298, 0.6244], ["Si", 0.8334, 0.67, 0.6245], ["Si", 0.8342, 0.168, 0.6226], ["C", 0.1654, 0.6682, 0.6102], ["C", 0.334, 0.0007, 0.6109], ["C", 0.163, 0.1667, 0.6093], ["C", 0.3305, 0.501, 0.6096], ["C", 0.4975, 0.8306, 0.6092], ["C", 0.4971, 0.3344, 0.6098], ["C", 0.6648, 0.6653, 0.6099], ["C", 0.8296, 0.9993, 0.6089], ["C", 0.6666, 0.1673, 0.6093], ["C", 0.8301, 0.4995, 0.6106], ["C", 0.0, 0.8347, 0.6097], ["C", 0.9985, 0.3349, 0.6086], ["Si", 0.1667, 0.6672, 0.5667], ["Si", 0.3333, 1.0, 0.567], ["Si", 0.166, 0.1665, 0.5663], ["Si", 0.333, 0.5004, 0.5664], ["Si", 0.4994, 0.8327, 0.5664], ["Si", 0.4996, 0.3338, 0.5666], ["Si", 0.6663, 0.6662, 0.5666], ["Si", 0.8325, 0.9996, 0.5662], ["Si", 0.6666, 0.1668, 0.5663], ["Si", 0.8325, 0.4999, 0.5669], ["Si", 0.0002, 0.8335, 0.5667], ["Si", 0.9997, 0.3336, 0.5659], ["C", 0.1667, 0.5, 0.5522], ["C", 0.3333, 0.8333, 0.5522], ["C", 0.1667, 1.0, 0.5522], ["C", 0.3333, 0.3333, 0.5522], ["C", 0.5, 0.6667, 0.5522], ["C", 0.5, 0.1667, 0.5522], ["C", 0.6667, 0.5, 0.5522], ["C", 0.8333, 0.8333, 0.5522], ["C", 0.6667, 1.0, 0.5522], ["C", 0.8333, 0.3333, 0.5522], ["C", 0.0, 0.6667, 0.5522], ["C", 0.0, 0.1667, 0.5522], ["Si", 0.1667, 0.5, 0.5091], ["Si", 0.3333, 0.8333, 0.5091], ["Si", 0.1667, 1.0, 0.5091], ["Si", 0.3333, 0.3333, 0.5091], ["Si", 0.5, 0.6667, 0.5091], ["Si", 0.5, 0.1667, 0.5091], ["Si", 0.6667, 0.5, 0.5091], ["Si", 0.8333, 0.8333, 0.5091], ["Si", 0.6667, 1.0, 0.5091], ["Si", 0.8333, 0.3333, 0.5091], ["Si", 0.0, 0.6667, 0.5091], ["Si", 0.0, 0.1667, 0.5091], ["C", 0.1667, 0.6667, 0.4947], ["C", 0.3333, 0.0, 0.4947], ["C", 0.1667, 0.1667, 0.4947], ["C", 0.3333, 0.5, 0.4947], ["C", 0.5, 0.8333, 0.4947], ["C", 0.5, 0.3333, 0.4947], ["C", 0.6667, 0.6667, 0.4947], ["C", 0.8333, 0.0, 0.4947], ["C", 0.6667, 0.1667, 0.4947], ["C", 0.8333, 0.5, 0.4947], ["C", 0.0, 0.8333, 0.4947], ["C", 0.0, 0.3333, 0.4947], ["Si", 0.1667, 0.6667, 0.4518], ["Si", 0.3333, 0.0, 0.4518], ["Si", 0.1667, 0.1667, 0.4518], ["Si", 0.3333, 0.5, 0.4518], ["Si", 0.5, 0.8333, 0.4518], ["Si", 0.5, 0.3333, 0.4518], ["Si", 0.6667, 0.6667, 0.4518], ["Si", 0.8333, 0.0, 0.4518], ["Si", 0.6667, 0.1667, 0.4518], ["Si", 0.8333, 0.5, 0.4518], ["Si", 0.0, 0.8333, 0.4518], ["Si", 0.0, 0.3333, 0.4518], ["C", 1.0, 0.5, 0.4376], ["C", 0.1667, 0.8333, 0.4376], ["C", 0.0, 0.0, 0.4376], ["C", 0.1667, 0.3333, 0.4376], ["C", 0.3333, 0.6667, 0.4376], ["C", 0.3333, 0.1667, 0.4376], ["C", 0.5, 0.5, 0.4376], ["C", 0.6667, 0.8333, 0.4376], ["C", 0.5, 1.0, 0.4376], ["C", 0.6667, 0.3333, 0.4376], ["C", 0.8333, 0.6667, 0.4376], ["C", 0.8333, 0.1667, 0.4376], ["Si", 1.0, 0.5, 0.3945], ["Si", 0.1667, 0.8333, 0.3945], ["Si", 0.0, 0.0, 0.3945], ["Si", 0.1667, 0.3333, 0.3945], ["Si", 0.3333, 0.6667, 0.3945], ["Si", 0.3333, 0.1667, 0.3945], ["Si", 0.5, 0.5, 0.3945], ["Si", 0.6667, 0.8333, 0.3945], ["Si", 0.5, 1.0, 0.3945], ["Si", 0.6667, 0.3333, 0.3945], ["Si", 0.8333, 0.6667, 0.3945], ["Si", 0.8333, 0.1667, 0.3945], ["C", 0.1667, 0.6667, 0.3801], ["C", 0.3333, 0.0, 0.3801], ["C", 0.1667, 0.1667, 0.3801], ["C", 0.3333, 0.5, 0.3801], ["C", 0.5, 0.8333, 0.3801], ["C", 0.5, 0.3333, 0.3801], ["C", 0.6667, 0.6667, 0.3801], ["C", 0.8333, 0.0, 0.3801], ["C", 0.6667, 0.1667, 0.3801], ["C", 0.8333, 0.5, 0.3801], ["C", 0.0, 0.8333, 0.3801], ["C", 0.0, 0.3333, 0.3801], ["H", 0.1667, 0.6667, 0.3558], ["H", 0.3333, 0.0, 0.3558], ["H", 0.1667, 0.1667, 0.3558], ["H", 0.3333, 0.5, 0.3558], ["H", 0.5, 0.8333, 0.3558], ["H", 0.5, 0.3333, 0.3558], ["H", 0.6667, 0.6667, 0.3558], ["H", 0.8333, 0.0, 0.3558], ["H", 0.6667, 0.1667, 0.3558], ["H", 0.8333, 0.5, 0.3558], ["H", 0.0, 0.8333, 0.3558], ["H", 0.0, 0.3333, 0.3558], ["Si", 1.0, 0.4987, 0.9998], ["Si", 0.1718, 0.8347, 0.0007], ["Si", 0.0018, 0.0009, 0.9992], ["Si", 0.1667, 0.331, 0.0001], ["Si", 0.3365, 0.6733, 0.0008], ["Si", 0.3348, 0.1679, 0.9992], ["Si", 0.5051, 0.5029, 0.9996], ["Si", 0.6695, 0.8307, 0.9989], ["Si", 0.5025, 0.0055, 0.0012], ["Si", 0.6651, 0.3329, 0.9998], ["Si", 0.8346, 0.6665, 0.9995], ["Si", 0.8324, 0.1644, 0.0006], ["C", 0.1667, 0.6656, 0.0145], ["C", 0.3343, 0.0027, 0.0151], ["C", 0.1677, 0.1659, 0.0141], ["C", 0.3355, 0.5022, 0.0129], ["C", 0.5047, 0.8367, 0.0141], ["C", 0.5005, 0.3343, 0.0137], ["C", 0.6689, 0.6665, 0.0145], ["C", 0.8342, 0.9988, 0.0136], ["C", 0.6694, 0.1701, 0.0149], ["C", 0.833, 0.4994, 0.0138], ["C", 0.0019, 0.8337, 0.0134], ["C", 0.0005, 0.332, 0.0142], ["Si", 0.1664, 0.6663, 0.0575], ["Si", 0.3332, 0.0007, 0.0576], ["Si", 0.1667, 0.1661, 0.0572], ["Si", 0.3338, 0.5005, 0.0569], ["Si", 0.5011, 0.8339, 0.0572], ["Si", 0.5002, 0.3335, 0.0571], ["Si", 0.667, 0.6666, 0.0573], ["Si", 0.8334, 0.9996, 0.0571], ["Si", 0.6673, 0.1676, 0.0576], ["Si", 0.833, 0.4998, 0.0571], ["Si", 0.0003, 0.8335, 0.0569], ["Si", 1.0, 0.333, 0.0573], ["C", 0.1667, 0.5, 0.0715], ["C", 0.3333, 0.8333, 0.0715], ["C", 0.1667, 1.0, 0.0715], ["C", 0.3333, 0.3333, 0.0715], ["C", 0.5, 0.6667, 0.0715], ["C", 0.5, 0.1667, 0.0715], ["C", 0.6667, 0.5, 0.0715], ["C", 0.8333, 0.8333, 0.0715], ["C", 0.6667, 1.0, 0.0715], ["C", 0.8333, 0.3333, 0.0715], ["C", 0.0, 0.6667, 0.0715], ["C", 0.0, 0.1667, 0.0715], ["Si", 0.1667, 0.5, 0.1146], ["Si", 0.3333, 0.8333, 0.1146], ["Si", 0.1667, 1.0, 0.1146], ["Si", 0.3333, 0.3333, 0.1146], ["Si", 0.5, 0.6667, 0.1146], ["Si", 0.5, 0.1667, 0.1146], ["Si", 0.6667, 0.5, 0.1146], ["Si", 0.8333, 0.8333, 0.1146], ["Si", 0.6667, 1.0, 0.1146], ["Si", 0.8333, 0.3333, 0.1146], ["Si", 0.0, 0.6667, 0.1146], ["Si", 0.0, 0.1667, 0.1146], ["C", 0.1667, 0.6667, 0.129], ["C", 0.3333, 0.0, 0.129], ["C", 0.1667, 0.1667, 0.129], ["C", 0.3333, 0.5, 0.129], ["C", 0.5, 0.8333, 0.129], ["C", 0.5, 0.3333, 0.129], ["C", 0.6667, 0.6667, 0.129], ["C", 0.8333, 0.0, 0.129], ["C", 0.6667, 0.1667, 0.129], ["C", 0.8333, 0.5, 0.129], ["C", 0.0, 0.8333, 0.129], ["C", 0.0, 0.3333, 0.129], ["Si", 0.1667, 0.6667, 0.1719], ["Si", 0.3333, 0.0, 0.1719], ["Si", 0.1667, 0.1667, 0.1719], ["Si", 0.3333, 0.5, 0.1719], ["Si", 0.5, 0.8333, 0.1719], ["Si", 0.5, 0.3333, 0.1719], ["Si", 0.6667, 0.6667, 0.1719], ["Si", 0.8333, 0.0, 0.1719], ["Si", 0.6667, 0.1667, 0.1719], ["Si", 0.8333, 0.5, 0.1719], ["Si", 0.0, 0.8333, 0.1719], ["Si", 0.0, 0.3333, 0.1719], ["C", 1.0, 0.5, 0.1861], ["C", 0.1667, 0.8333, 0.1861], ["C", 0.0, 0.0, 0.1861], ["C", 0.1667, 0.3333, 0.1861], ["C", 0.3333, 0.6667, 0.1861], ["C", 0.3333, 0.1667, 0.1861], ["C", 0.5, 0.5, 0.1861], ["C", 0.6667, 0.8333, 0.1861], ["C", 0.5, 1.0, 0.1861], ["C", 0.6667, 0.3333, 0.1861], ["C", 0.8333, 0.6667, 0.1861], ["C", 0.8333, 0.1667, 0.1861], ["Si", 1.0, 0.5, 0.2292], ["Si", 0.1667, 0.8333, 0.2292], ["Si", 0.0, 0.0, 0.2292], ["Si", 0.1667, 0.3333, 0.2292], ["Si", 0.3333, 0.6667, 0.2292], ["Si", 0.3333, 0.1667, 0.2292], ["Si", 0.5, 0.5, 0.2292], ["Si", 0.6667, 0.8333, 0.2292], ["Si", 0.5, 1.0, 0.2292], ["Si", 0.6667, 0.3333, 0.2292], ["Si", 0.8333, 0.6667, 0.2292], ["Si", 0.8333, 0.1667, 0.2292], ["C", 0.1667, 0.6667, 0.2436], ["C", 0.3333, 0.0, 0.2436], ["C", 0.1667, 0.1667, 0.2436], ["C", 0.3333, 0.5, 0.2436], ["C", 0.5, 0.8333, 0.2436], ["C", 0.5, 0.3333, 0.2436], ["C", 0.6667, 0.6667, 0.2436], ["C", 0.8333, 0.0, 0.2436], ["C", 0.6667, 0.1667, 0.2436], ["C", 0.8333, 0.5, 0.2436], ["C", 0.0, 0.8333, 0.2436], ["C", 0.0, 0.3333, 0.2436], ["H", 0.1667, 0.6667, 0.2679], ["H", 0.3333, 0.0, 0.2679], ["H", 0.1667, 0.1667, 0.2679], ["H", 0.3333, 0.5, 0.2679], ["H", 0.5, 0.8333, 0.2679], ["H", 0.5, 0.3333, 0.2679], ["H", 0.6667, 0.6667, 0.2679], ["H", 0.8333, 0.0, 0.2679], ["H", 0.6667, 0.1667, 0.2679], ["H", 0.8333, 0.5, 0.2679], ["H", 0.0, 0.8333, 0.2679], ["H", 0.0, 0.3333, 0.2679], ["O", 0.0793, 0.8752, 0.7631], ["Ga", 0.5449, 0.7884, 0.8847], ["Lu", 0.029, 0.8262, 0.9323], ["O", 0.6934, 0.3609, 0.7952], ["Lu", 0.8007, 0.992, 0.9266], ["O", 0.7131, 0.97, 0.8751], ["O", 0.517, 0.5104, 0.9616], ["Ga", 0.6804, 0.6538, 0.9354], ["O", 0.6564, 0.8248, 0.6608], ["O", 0.9811, 0.9961, 0.6602], ["O", 0.4127, 0.3015, 0.7749], ["O", 0.7929, 0.183, 0.7863], ["Ga", 0.8068, 0.4709, 0.8922], ["O", 0.4167, 0.8041, 0.8596], ["Lu", 0.8986, 0.7506, 0.8609], ["O", 0.0896, 0.1497, 0.7776], ["O", 0.4152, 0.5811, 0.8202], ["Ga", 0.1189, 0.4939, 0.7481], ["Lu", 0.9042, 0.3828, 0.8149], ["O", 0.0001, 0.4954, 0.6609], ["O", 0.5846, 0.8242, 0.7724], ["O", 0.006, 0.0056, 0.9614], ["Ga", 0.7577, 0.0078, 0.7752], ["Lu", 0.4744, 0.4399, 0.8746], ["O", 0.2969, 0.7783, 0.7937], ["O", 0.1121, 0.5282, 0.8399], ["Lu", 0.3011, 0.3206, 0.6929], ["Ga", 0.8514, 0.0344, 0.846], ["O", 0.6474, 0.3187, 0.6618], ["O", 0.8356, 0.0505, 0.7356], ["O", 0.5529, 0.9052, 0.9184], ["Ga", 0.4871, 0.2962, 0.9329], ["O", 0.1306, 0.0989, 0.7151], ["O", 0.638, 0.6041, 0.7767], ["O", 0.9219, 0.2269, 0.8427], ["O", 0.1884, 0.456, 0.7836], ["Lu", 0.42, 0.8727, 0.7485], ["O", 0.4345, 0.0543, 0.7781], ["O", 0.8085, 0.484, 0.8502], ["O", 0.8853, 0.6971, 0.809], ["O", 0.1621, 0.834, 0.6628], ["Ga", 0.1541, 0.1712, 0.9347], ["O", 0.6516, 0.48, 0.9106], ["O", 0.2983, 0.936, 0.717], ["O", 0.1146, 0.3486, 0.7205], ["O", 0.5042, 0.3706, 0.8305], ["O", 0.1428, 0.0241, 0.9093], ["Ga", 0.5322, 0.4241, 0.7451], ["Ga", 0.4971, 0.2182, 0.806], ["O", 0.9999, 0.6782, 0.712], ["Ga", 0.6052, 0.712, 0.8082], ["O", 0.2016, 0.5333, 0.9013], ["O", 0.4596, 0.0791, 0.8387], ["Ga", 0.3756, 0.8633, 0.9423], ["Lu", 0.7014, 0.0118, 0.6927], ["Lu", 0.1918, 0.7006, 0.8762], ["O", 0.9883, 0.4859, 0.9627], ["O", 0.1538, 0.8525, 0.8461], ["Lu", 0.8959, 0.6592, 0.7582], ["Lu", 0.7403, 0.2792, 0.7492], ["O", 0.1527, 0.3355, 0.6603], ["Ga", 0.1893, 0.7478, 0.6979], ["Ga", 0.6231, 0.7166, 0.7404], ["O", 0.8219, 0.8034, 0.9094], ["Lu", 0.4592, 0.118, 0.6889], ["O", 0.6607, 0.3262, 0.9613], ["Ga", 0.4904, 0.6718, 0.6814], ["Ga", 0.9988, 0.3381, 0.6819], ["O", 0.8231, 0.1615, 0.9628], ["Ga", 0.0326, 0.1636, 0.739], ["Lu", 0.8173, 0.4951, 0.6886], ["O", 0.9576, 0.4847, 0.7672], ["O", 0.4289, 0.255, 0.7194], ["Lu", 0.515, 0.0343, 0.8831], ["O", 0.334, 0.3338, 0.9153], ["O", 0.8483, 0.175, 0.6602], ["O", 0.2456, 0.6608, 0.7277], ["O", 0.5258, 0.9994, 0.6607], ["O", 0.3367, 0.1805, 0.9616], ["O", 0.5451, 0.8043, 0.7138], ["Ga", 0.2631, 0.611, 0.812], ["O", 0.6683, 0.6569, 0.8451], ["O", 0.6816, 0.8194, 0.9619], ["Lu", 0.2364, 0.0849, 0.8664], ["O", 0.2434, 0.2966, 0.856], ["O", 0.3272, 0.1782, 0.6608], ["O", 0.3421, 0.6908, 0.9632], ["O", 0.8242, 0.3183, 0.9048], ["O", 0.4685, 0.2044, 0.8946], ["O", 0.792, 0.9212, 0.8091], ["Lu", 0.9834, 0.8679, 0.6952], ["Lu", 0.2662, 0.0816, 0.7523], ["O", 0.0033, 0.1768, 0.9117], ["O", 0.9912, 0.9804, 0.8516], ["O", 0.9752, 0.6581, 0.8965], ["O", 0.4791, 0.5043, 0.6621], ["O", 0.8353, 0.6706, 0.962], ["O", 0.8392, 0.6762, 0.6617], ["O", 0.1872, 0.8344, 0.9637], ["O", 0.3007, 0.8846, 0.9062], ["O", 0.4991, 0.0187, 0.9649], ["O", 0.2477, 0.0873, 0.8122], ["Ga", 0.6997, 0.5179, 0.8187], ["O", 0.3314, 0.6708, 0.6627], ["Lu", 0.3239, 0.5145, 0.936], ["Lu", 0.0809, 0.3349, 0.8777], ["Lu", 0.2779, 0.3302, 0.8064], ["O", 0.8666, 0.3354, 0.7094], ["O", 0.714, 0.4609, 0.7332], ["O", 0.5162, 0.6269, 0.9046], ["Lu", 0.0198, 0.9421, 0.8024], ["Ga", 0.3079, 0.9323, 0.8155], ["O", 0.8074, 0.7719, 0.7279], ["Ga", 0.8333, 0.3271, 0.9459], ["O", 0.1711, 0.3255, 0.9629], ["O", 0.5924, 0.083, 0.7236], ["O", 0.4748, 0.5372, 0.7224]]}, "structure_after_r2scan": {"lattice_angstrom": [[9.228, 5.328, 0.0], [-9.228, 5.328, 0.0], [0.0, 0.0, 43.939]], "sites_fractional": [["Si", 0.9991, 0.4996, 0.6231], ["Si", 0.165, 0.8331, 0.6251], ["Si", 0.9951, 0.999, 0.624], ["Si", 0.1633, 0.3329, 0.6226], ["Si", 0.3304, 0.6669, 0.6245], ["Si", 0.3295, 0.1676, 0.6237], ["Si", 0.4959, 0.5, 0.624], ["Si", 0.6652, 0.8314, 0.6229], ["Si", 0.5048, 0.998, 0.6235], ["Si", 0.6612, 0.3293, 0.6244], ["Si", 0.8333, 0.6688, 0.6246], ["Si", 0.8345, 0.1672, 0.6224], ["C", 0.1653, 0.6675, 0.6102], ["C", 0.3344, 0.0002, 0.6111], ["C", 0.1634, 0.1659, 0.6094], ["C", 0.3307, 0.5005, 0.6095], ["C", 0.4978, 0.8302, 0.6091], ["C", 0.4975, 0.3339, 0.6098], ["C", 0.6651, 0.6648, 0.6098], ["C", 0.83, 0.9989, 0.6089], ["C", 0.6671, 0.167, 0.6092], ["C", 0.8305, 0.4988, 0.6105], ["C", 0.0, 0.834, 0.6098], ["C", 0.9991, 0.3342, 0.6085], ["Si", 0.1666, 0.667, 0.5667], ["Si", 0.3334, 0.9998, 0.5671], ["Si", 0.166, 0.1663, 0.5665], ["Si", 0.333, 0.5003, 0.5665], ["Si", 0.4994, 0.8326, 0.5664], ["Si", 0.4997, 0.3337, 0.5667], ["Si", 0.6664, 0.6661, 0.5666], ["Si", 0.8325, 0.9995, 0.5662], ["Si", 0.6668, 0.1668, 0.5664], ["Si", 0.8326, 0.4997, 0.5669], ["Si", 0.0002, 0.8334, 0.5668], ["Si", 0.9998, 0.3334, 0.566], ["C", 0.1667, 0.5, 0.5522], ["C", 0.3333, 0.8333, 0.5522], ["C", 0.1667, 1.0, 0.5522], ["C", 0.3333, 0.3333, 0.5522], ["C", 0.5, 0.6667, 0.5522], ["C", 0.5, 0.1667, 0.5522], ["C", 0.6667, 0.5, 0.5522], ["C", 0.8333, 0.8333, 0.5522], ["C", 0.6667, 1.0, 0.5522], ["C", 0.8333, 0.3333, 0.5522], ["C", 0.0, 0.6667, 0.5522], ["C", 0.0, 0.1667, 0.5522], ["Si", 0.1667, 0.5, 0.5091], ["Si", 0.3333, 0.8333, 0.5091], ["Si", 0.1667, 1.0, 0.5091], ["Si", 0.3333, 0.3333, 0.5091], ["Si", 0.5, 0.6667, 0.5091], ["Si", 0.5, 0.1667, 0.5091], ["Si", 0.6667, 0.5, 0.5091], ["Si", 0.8333, 0.8333, 0.5091], ["Si", 0.6667, 1.0, 0.5091], ["Si", 0.8333, 0.3333, 0.5091], ["Si", 0.0, 0.6667, 0.5091], ["Si", 0.0, 0.1667, 0.5091], ["C", 0.1667, 0.6667, 0.4947], ["C", 0.3333, 0.0, 0.4947], ["C", 0.1667, 0.1667, 0.4947], ["C", 0.3333, 0.5, 0.4947], ["C", 0.5, 0.8333, 0.4947], ["C", 0.5, 0.3333, 0.4947], ["C", 0.6667, 0.6667, 0.4947], ["C", 0.8333, 0.0, 0.4947], ["C", 0.6667, 0.1667, 0.4947], ["C", 0.8333, 0.5, 0.4947], ["C", 0.0, 0.8333, 0.4947], ["C", 0.0, 0.3333, 0.4947], ["Si", 0.1667, 0.6667, 0.4518], ["Si", 0.3333, 0.0, 0.4518], ["Si", 0.1667, 0.1667, 0.4518], ["Si", 0.3333, 0.5, 0.4518], ["Si", 0.5, 0.8333, 0.4518], ["Si", 0.5, 0.3333, 0.4518], ["Si", 0.6667, 0.6667, 0.4518], ["Si", 0.8333, 0.0, 0.4518], ["Si", 0.6667, 0.1667, 0.4518], ["Si", 0.8333, 0.5, 0.4518], ["Si", 0.0, 0.8333, 0.4518], ["Si", 0.0, 0.3333, 0.4518], ["C", 1.0, 0.5, 0.4376], ["C", 0.1667, 0.8333, 0.4376], ["C", 0.0, 0.0, 0.4376], ["C", 0.1667, 0.3333, 0.4376], ["C", 0.3333, 0.6667, 0.4376], ["C", 0.3333, 0.1667, 0.4376], ["C", 0.5, 0.5, 0.4376], ["C", 0.6667, 0.8333, 0.4376], ["C", 0.5, 1.0, 0.4376], ["C", 0.6667, 0.3333, 0.4376], ["C", 0.8333, 0.6667, 0.4376], ["C", 0.8333, 0.1667, 0.4376], ["Si", 1.0, 0.5, 0.3945], ["Si", 0.1667, 0.8333, 0.3945], ["Si", 0.0, 0.0, 0.3945], ["Si", 0.1667, 0.3333, 0.3945], ["Si", 0.3333, 0.6667, 0.3945], ["Si", 0.3333, 0.1667, 0.3945], ["Si", 0.5, 0.5, 0.3945], ["Si", 0.6667, 0.8333, 0.3945], ["Si", 0.5, 1.0, 0.3945], ["Si", 0.6667, 0.3333, 0.3945], ["Si", 0.8333, 0.6667, 0.3945], ["Si", 0.8333, 0.1667, 0.3945], ["C", 0.1667, 0.6667, 0.3801], ["C", 0.3333, 0.0, 0.3801], ["C", 0.1667, 0.1667, 0.3801], ["C", 0.3333, 0.5, 0.3801], ["C", 0.5, 0.8333, 0.3801], ["C", 0.5, 0.3333, 0.3801], ["C", 0.6667, 0.6667, 0.3801], ["C", 0.8333, 0.0, 0.3801], ["C", 0.6667, 0.1667, 0.3801], ["C", 0.8333, 0.5, 0.3801], ["C", 0.0, 0.8333, 0.3801], ["C", 0.0, 0.3333, 0.3801], ["H", 0.1667, 0.6667, 0.3558], ["H", 0.3333, 0.0, 0.3558], ["H", 0.1667, 0.1667, 0.3558], ["H", 0.3333, 0.5, 0.3558], ["H", 0.5, 0.8333, 0.3558], ["H", 0.5, 0.3333, 0.3558], ["H", 0.6667, 0.6667, 0.3558], ["H", 0.8333, 0.0, 0.3558], ["H", 0.6667, 0.1667, 0.3558], ["H", 0.8333, 0.5, 0.3558], ["H", 0.0, 0.8333, 0.3558], ["H", 0.0, 0.3333, 0.3558], ["Si", 0.9989, 0.4973, 0.9995], ["Si", 0.1718, 0.834, 0.0006], ["Si", 0.0015, 0.0001, 0.9992], ["Si", 0.1663, 0.3304, 1.0], ["Si", 0.3361, 0.6729, 0.0006], ["Si", 0.3344, 0.1673, 0.9993], ["Si", 0.505, 0.5023, 0.9996], ["Si", 0.6694, 0.83, 0.9989], ["Si", 0.5023, 0.0049, 0.0011], ["Si", 0.6646, 0.3322, 1.0], ["Si", 0.8343, 0.6657, 0.9995], ["Si", 0.8322, 0.1633, 0.0007], ["C", 0.1661, 0.6646, 0.0143], ["C", 0.3343, 0.0021, 0.015], ["C", 0.1675, 0.1654, 0.0141], ["C", 0.3353, 0.5019, 0.0127], ["C", 0.5045, 0.8362, 0.014], ["C", 0.5001, 0.3338, 0.0138], ["C", 0.6687, 0.6659, 0.0145], ["C", 0.8341, 0.9981, 0.0137], ["C", 0.6692, 0.1693, 0.0149], ["C", 0.8328, 0.4989, 0.0138], ["C", 0.002, 0.8332, 0.0133], ["C", 0.0003, 0.3314, 0.0141], ["Si", 0.1661, 0.6659, 0.0573], ["Si", 0.3331, 0.0006, 0.0575], ["Si", 0.1666, 0.1659, 0.0571], ["Si", 0.3337, 0.5005, 0.0568], ["Si", 0.5012, 0.8339, 0.0571], ["Si", 0.5001, 0.3333, 0.0571], ["Si", 0.6669, 0.6664, 0.0572], ["Si", 0.8333, 0.9995, 0.057], ["Si", 0.6672, 0.1674, 0.0575], ["Si", 0.833, 0.4997, 0.057], ["Si", 0.0003, 0.8334, 0.0568], ["Si", 1.0, 0.3329, 0.0571], ["C", 0.1667, 0.5, 0.0715], ["C", 0.3333, 0.8333, 0.0715], ["C", 0.1667, 1.0, 0.0715], ["C", 0.3333, 0.3333, 0.0715], ["C", 0.5, 0.6667, 0.0715], ["C", 0.5, 0.1667, 0.0715], ["C", 0.6667, 0.5, 0.0715], ["C", 0.8333, 0.8333, 0.0715], ["C", 0.6667, 1.0, 0.0715], ["C", 0.8333, 0.3333, 0.0715], ["C", 0.0, 0.6667, 0.0715], ["C", 0.0, 0.1667, 0.0715], ["Si", 0.1667, 0.5, 0.1146], ["Si", 0.3333, 0.8333, 0.1146], ["Si", 0.1667, 1.0, 0.1146], ["Si", 0.3333, 0.3333, 0.1146], ["Si", 0.5, 0.6667, 0.1146], ["Si", 0.5, 0.1667, 0.1146], ["Si", 0.6667, 0.5, 0.1146], ["Si", 0.8333, 0.8333, 0.1146], ["Si", 0.6667, 1.0, 0.1146], ["Si", 0.8333, 0.3333, 0.1146], ["Si", 0.0, 0.6667, 0.1146], ["Si", 0.0, 0.1667, 0.1146], ["C", 0.1667, 0.6667, 0.129], ["C", 0.3333, 0.0, 0.129], ["C", 0.1667, 0.1667, 0.129], ["C", 0.3333, 0.5, 0.129], ["C", 0.5, 0.8333, 0.129], ["C", 0.5, 0.3333, 0.129], ["C", 0.6667, 0.6667, 0.129], ["C", 0.8333, 0.0, 0.129], ["C", 0.6667, 0.1667, 0.129], ["C", 0.8333, 0.5, 0.129], ["C", 0.0, 0.8333, 0.129], ["C", 0.0, 0.3333, 0.129], ["Si", 0.1667, 0.6667, 0.1719], ["Si", 0.3333, 0.0, 0.1719], ["Si", 0.1667, 0.1667, 0.1719], ["Si", 0.3333, 0.5, 0.1719], ["Si", 0.5, 0.8333, 0.1719], ["Si", 0.5, 0.3333, 0.1719], ["Si", 0.6667, 0.6667, 0.1719], ["Si", 0.8333, 0.0, 0.1719], ["Si", 0.6667, 0.1667, 0.1719], ["Si", 0.8333, 0.5, 0.1719], ["Si", 0.0, 0.8333, 0.1719], ["Si", 0.0, 0.3333, 0.1719], ["C", 1.0, 0.5, 0.1861], ["C", 0.1667, 0.8333, 0.1861], ["C", 0.0, 0.0, 0.1861], ["C", 0.1667, 0.3333, 0.1861], ["C", 0.3333, 0.6667, 0.1861], ["C", 0.3333, 0.1667, 0.1861], ["C", 0.5, 0.5, 0.1861], ["C", 0.6667, 0.8333, 0.1861], ["C", 0.5, 1.0, 0.1861], ["C", 0.6667, 0.3333, 0.1861], ["C", 0.8333, 0.6667, 0.1861], ["C", 0.8333, 0.1667, 0.1861], ["Si", 1.0, 0.5, 0.2292], ["Si", 0.1667, 0.8333, 0.2292], ["Si", 0.0, 0.0, 0.2292], ["Si", 0.1667, 0.3333, 0.2292], ["Si", 0.3333, 0.6667, 0.2292], ["Si", 0.3333, 0.1667, 0.2292], ["Si", 0.5, 0.5, 0.2292], ["Si", 0.6667, 0.8333, 0.2292], ["Si", 0.5, 1.0, 0.2292], ["Si", 0.6667, 0.3333, 0.2292], ["Si", 0.8333, 0.6667, 0.2292], ["Si", 0.8333, 0.1667, 0.2292], ["C", 0.1667, 0.6667, 0.2436], ["C", 0.3333, 0.0, 0.2436], ["C", 0.1667, 0.1667, 0.2436], ["C", 0.3333, 0.5, 0.2436], ["C", 0.5, 0.8333, 0.2436], ["C", 0.5, 0.3333, 0.2436], ["C", 0.6667, 0.6667, 0.2436], ["C", 0.8333, 0.0, 0.2436], ["C", 0.6667, 0.1667, 0.2436], ["C", 0.8333, 0.5, 0.2436], ["C", 0.0, 0.8333, 0.2436], ["C", 0.0, 0.3333, 0.2436], ["H", 0.1667, 0.6667, 0.2679], ["H", 0.3333, 0.0, 0.2679], ["H", 0.1667, 0.1667, 0.2679], ["H", 0.3333, 0.5, 0.2679], ["H", 0.5, 0.8333, 0.2679], ["H", 0.5, 0.3333, 0.2679], ["H", 0.6667, 0.6667, 0.2679], ["H", 0.8333, 0.0, 0.2679], ["H", 0.6667, 0.1667, 0.2679], ["H", 0.8333, 0.5, 0.2679], ["H", 0.0, 0.8333, 0.2679], ["H", 0.0, 0.3333, 0.2679], ["O", 0.0883, 0.869, 0.7644], ["Ga", 0.5487, 0.7891, 0.8848], ["Lu", 0.0278, 0.8226, 0.9326], ["O", 0.6978, 0.3556, 0.7952], ["Lu", 0.8035, 0.9912, 0.9269], ["O", 0.7177, 0.9682, 0.8749], ["O", 0.5167, 0.5093, 0.9615], ["Ga", 0.6802, 0.6526, 0.9356], ["O", 0.6575, 0.8242, 0.6605], ["O", 0.9804, 0.9943, 0.6604], ["O", 0.4177, 0.2974, 0.7752], ["O", 0.7978, 0.1784, 0.7865], ["Ga", 0.806, 0.4655, 0.8924], ["O", 0.4199, 0.8006, 0.8595], ["Lu", 0.899, 0.747, 0.8615], ["O", 0.0951, 0.143, 0.7773], ["O", 0.42, 0.5747, 0.8209], ["Ga", 0.125, 0.4901, 0.748], ["Lu", 0.9076, 0.3788, 0.815], ["O", 0.9997, 0.4924, 0.6609], ["O", 0.5893, 0.8203, 0.7724], ["O", 0.0051, 0.0034, 0.9613], ["Ga", 0.7627, 0.003, 0.7756], ["Lu", 0.4769, 0.4414, 0.874], ["O", 0.3056, 0.7748, 0.7937], ["O", 0.1179, 0.5247, 0.8393], ["Lu", 0.3054, 0.3219, 0.693], ["Ga", 0.8563, 0.0308, 0.8459], ["O", 0.6491, 0.3182, 0.6618], ["O", 0.8386, 0.0489, 0.7357], ["O", 0.5568, 0.906, 0.9184], ["Ga", 0.4871, 0.2959, 0.933], ["O", 0.1338, 0.0942, 0.7152], ["O", 0.6422, 0.5995, 0.7767], ["O", 0.9291, 0.2239, 0.8426], ["O", 0.1998, 0.4537, 0.7827], ["Lu", 0.4237, 0.8685, 0.7485], ["O", 0.4387, 0.0494, 0.7783], ["O", 0.8113, 0.4758, 0.8505], ["O", 0.8892, 0.6899, 0.8092], ["O", 0.1609, 0.8314, 0.6629], ["Ga", 0.1565, 0.1692, 0.9351], ["O", 0.6518, 0.4785, 0.9104], ["O", 0.3019, 0.9326, 0.7167], ["O", 0.1192, 0.3444, 0.7205], ["O", 0.51, 0.367, 0.8309], ["O", 0.1442, 0.0209, 0.9098], ["Ga", 0.5364, 0.4216, 0.7455], ["Ga", 0.5009, 0.214, 0.8064], ["O", 0.0039, 0.6755, 0.712], ["Ga", 0.6088, 0.706, 0.8081], ["O", 0.2017, 0.5294, 0.9009], ["O", 0.4672, 0.0752, 0.8389], ["Ga", 0.3777, 0.8643, 0.9422], ["Lu", 0.7046, 0.0103, 0.6925], ["Lu", 0.1954, 0.6982, 0.8758], ["O", 0.985, 0.4824, 0.9624], ["O", 0.159, 0.8505, 0.8456], ["Lu", 0.903, 0.6553, 0.7587], ["Lu", 0.7441, 0.2741, 0.7494], ["O", 0.1549, 0.3347, 0.6604], ["Ga", 0.1923, 0.7451, 0.6977], ["Ga", 0.6274, 0.7132, 0.7402], ["O", 0.8228, 0.8007, 0.9094], ["Lu", 0.4616, 0.1171, 0.6889], ["O", 0.6593, 0.3251, 0.9615], ["Ga", 0.492, 0.6717, 0.681], ["Ga", 0.001, 0.3358, 0.6817], ["O", 0.8228, 0.1587, 0.9629], ["Ga", 0.0361, 0.159, 0.7391], ["Lu", 0.8189, 0.4926, 0.6888], ["O", 0.964, 0.4796, 0.7673], ["O", 0.4316, 0.2536, 0.7195], ["Lu", 0.5258, 0.0401, 0.8837], ["O", 0.3354, 0.333, 0.9152], ["O", 0.8493, 0.1737, 0.66], ["O", 0.2493, 0.658, 0.7276], ["O", 0.5281, 0.999, 0.6606], ["O", 0.3356, 0.1799, 0.9616], ["O", 0.5485, 0.8015, 0.7138], ["Ga", 0.2697, 0.6064, 0.8117], ["O", 0.6726, 0.6521, 0.8452], ["O", 0.6825, 0.8188, 0.9619], ["Lu", 0.2433, 0.0811, 0.8675], ["O", 0.2488, 0.2916, 0.8561], ["O", 0.3287, 0.177, 0.6609], ["O", 0.3425, 0.6904, 0.9629], ["O", 0.8082, 0.3045, 0.9052], ["O", 0.4683, 0.2014, 0.895], ["O", 0.7982, 0.9165, 0.8092], ["Lu", 0.9867, 0.8652, 0.6947], ["Lu", 0.2699, 0.0774, 0.7524], ["O", 0.0065, 0.1757, 0.9117], ["O", 0.9949, 0.9761, 0.8522], ["O", 0.9762, 0.6531, 0.8965], ["O", 0.4793, 0.5037, 0.662], ["O", 0.8353, 0.6691, 0.962], ["O", 0.8388, 0.6724, 0.6618], ["O", 0.1873, 0.8341, 0.9636], ["O", 0.3051, 0.8845, 0.9056], ["O", 0.4997, 0.0191, 0.9648], ["O", 0.2558, 0.0867, 0.8127], ["Ga", 0.7049, 0.5126, 0.8189], ["O", 0.3325, 0.6711, 0.6626], ["Lu", 0.3238, 0.5135, 0.936], ["Lu", 0.0885, 0.3311, 0.8772], ["Lu", 0.2822, 0.3246, 0.8065], ["O", 0.8715, 0.3339, 0.7095], ["O", 0.7173, 0.4563, 0.7337], ["O", 0.5179, 0.627, 0.9047], ["Lu", 0.0282, 0.9375, 0.8033], ["Ga", 0.3161, 0.9284, 0.8156], ["O", 0.813, 0.7696, 0.7284], ["Ga", 0.8287, 0.3222, 0.9463], ["O", 0.1716, 0.3251, 0.9627], ["O", 0.5948, 0.0808, 0.7234], ["O", 0.4789, 0.5339, 0.7225]]}, "definitions": "The barrier for holes is the channel's valence edge less the insulator's, and that for electrons is the insulator's conduction edge less the channel's. By our own rule, the glass's valence edge passes over one filled level for every 20 anions, which in oxides usually puts it 0.2 to 0.7 eV under the highest, and with nitrogen can put it further. Its conduction edge passes over up to as many empty levels that are spread over fewer than ten atoms.", "run_times": ["r²SCAN and HSE06 on the channel's crystal (8 atoms): 8 s on 16 vCPUs (Intel Xeon).", "melt, quench and vibrations of the glass with PET-MAD, 6 runs (110 atoms): 928 to 1,923 s each on 4 vCPUs (Intel Xeon).", "r²SCAN relaxation of the glass in the DFT code, 6 runs (110 atoms): 192 to 613 s each on 16 vCPUs (AMD EPYC, Intel Xeon).", "levels of the glass in the DFT code, once with HSE06 and twice with dielectric-dependent PBE0, 6 runs (110 atoms): 527 to 960 s each on 16 vCPUs (AMD EPYC, Intel Xeon).", "melt and quench of the insulator on the channel with PET-MAD, 10 runs (285 atoms): 599 to 1,773 s each on 16 vCPUs (AMD EPYC, Intel Xeon).", "r²SCAN relaxation of the stack in the DFT code, 10 runs (381 atoms): 177 to 664 s each on 16 vCPUs (AMD EPYC, Intel Xeon)."]}